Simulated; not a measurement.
{"material": "amorphous Ta₂Ti₂O₉ on monolayer MoS₂", "family": "amorphous insulators on monolayer channels", "design": {"channel": "MoS2", "host": "Ta", "guest": "Ti", "share": 0.5, "nitrogen": 0}, "what": "one periodic stack of amorphous Ta₂Ti₂O₉ and monolayer MoS₂, with two interfaces", "formula": "Mo12Ta18Ti18H8O85S24", "method": "A stack is periodic, with one perfect trigonal prismatic sheet of 12 formula units between the two faces of a film of the insulator. The film was melted and quenched alone by the learned potential PET-MAD, with every mass set to 25 u, and four hydrogens on each face, which extra anions balance (two H₂O in an oxide). Restraints kept it within 21 Å, the anions apart, and each hydrogen on an anion near its face. That potential, with D3's dispersion, laid the sheet on the film and set the stack's height. Then r²SCAN+rVV10 relaxed its atoms for up to about eight steps at Γ, and r²SCAN at one other k-point lined up the sheet and the film's middle by the potentials at their atoms. The insulator's edges are medians over 6 cells of the glass alone, which PET-MAD quenched and r²SCAN relaxed. They are from PBE0 with 1/ε∞ of exact exchange, in one snapshot of PET-MAD's zero-point and 300 K vibrations. The sheet is cut from the 2H crystal, as r²SCAN+rVV10 relaxes that. Its edges are the free sheet's in HSE06, each moved as spin–orbit coupling moves r²SCAN's. The code is our DFT code, but for the crystal, the spin–orbit shifts and the glass's ε∞, which are VASP's.", "check_against_measurements": {"summary": "This method failed its check, against 20 barriers for holes by photoemission on MoS₂ and WS₂ of one or more layers. A change of insulator was 1.31 eV off (root mean square), where 0.5 was allowed and predicting no change gives 1.28. The values were 1.0 eV off, and the worst, one each of TiO₂ and ZnO, 2.5 eV. Three changes of channel on silica were 0.95 eV off, against 0.57. Six conduction edges by internal photoemission were from 0.4 eV too low to 1.4 eV too high. These figures are from before hydrogen was tethered to the anions in the melt. The channel's gap, which the barrier for electrons subtracts, is unchecked, as are the density, the permittivity and the bonds.", "properties": {}}, "caveats": ["The barriers rest on the dipoles of the film's faces, which the potential and the assumed amount of hydrogen set, and the standard errors leave that out. The potential feels no long-range field, and nothing keeps a film unpolarised. So a stack's barriers are for the film's middle, between faces whose own can differ by 2 eV. An insulator that is grown on a sheet may meet it quite differently, and its screening of the sheet's gap isn't included.", "A stack has a gap if r²SCAN gives it over 0.3 eV at its one k-point. The others are averaged in, and the mean is unsound if they are the majority.", "By our own rule, a cell is partly crystallised if its cations' strongest Bragg peak is over half a perfect crystal's. Glassy ones have 0.15 to 0.4 of it, and some lie between.", "The hybrid's gaps of these glasses can miss those of real films by about 2 eV either way. Silica's is 9.9 eV against a measured 8.9 (Afanas'ev and Stesmans, 2000).", "The quick quench leaves defects in some films, such as molecules of water, or silicon with under four anions."], "against_photoemission": "This very pair wasn't compared. In the check's TiO₂ on monolayer MoS₂, the barrier for holes is within 0.1 eV of one group's measured value. In the check's TiO₂ on multilayer MoS₂, the barrier for holes is 2.49 eV above one group's measured value. Those two groups' measurements conflict by about 2.5 eV, once the calculated change with thickness is allowed for. This design may miss by another amount.", "this_stack": {"electron_barrier_ev": 1.244, "hole_barrier_ev": 1.821, "r2scan_gap_at_one_k_point_ev": 1.99}, "mean_of_all_stacks": {"electron_barrier_ev": 0.649, "hole_barrier_ev": 2.414, "percent_with_a_gap": 100.0}, "partly_crystallised": false, "strongest_bragg_peak_of_the_cations": 0.244, "closest_pair_across_without_hydrogen": {"atoms": "S–O", "angstrom": 2.75}, "hydrogens_on_no_anion": 0, "oxygens_with_two_or_more_hydrogens": 1, "quench_ps": 14.1, "structure_from_learned_potential": {"lattice_angstrom": [[11.0, 0.0, 0.0], [-5.5, 9.526, 0.0], [0.0, 0.0, 26.69]], "sites_fractional": [["Mo", 0.1713, 0.6848, 0.0578], ["S", 0.839, 0.3521, 0.9996], ["S", 0.8364, 0.3517, 0.1163], ["Mo", 0.3386, 0.0184, 0.0577], ["S", 0.0048, 0.685, 0.9997], ["S", 0.0044, 0.6844, 0.1161], ["Mo", 0.1716, 0.1861, 0.0583], ["S", 0.8385, 0.8525, 0.0006], ["S", 0.8377, 0.8512, 0.1163], ["Mo", 0.3367, 0.5175, 0.0571], ["S", 0.005, 0.1886, 0.0013], ["S", 0.0047, 0.186, 0.117], ["Mo", 0.504, 0.8512, 0.0575], ["S", 0.1701, 0.5182, 0.9995], ["S", 0.1725, 0.52, 0.1163], ["Mo", 0.5038, 0.3506, 0.0573], ["S", 0.171, 0.0188, 0.9999], ["S", 0.1719, 0.0185, 0.1162], ["Mo", 0.6702, 0.6844, 0.0577], ["S", 0.3371, 0.3508, 0.9993], ["S", 0.3389, 0.3529, 0.1159], ["Mo", 0.838, 0.0194, 0.0586], ["S", 0.5042, 0.6845, 0.999], ["S", 0.5017, 0.6824, 0.115], ["Mo", 0.671, 0.1857, 0.0574], ["S", 0.3376, 0.8514, 0.9994], ["S", 0.3381, 0.8521, 0.116], ["Mo", 0.8382, 0.5178, 0.0576], ["S", 0.5043, 0.1844, 0.9991], ["S", 0.5044, 0.1851, 0.1158], ["Mo", 0.0047, 0.851, 0.0582], ["S", 0.6713, 0.518, 0.9993], ["S", 0.6711, 0.518, 0.115], ["Mo", 0.0047, 0.3535, 0.0588], ["S", 0.6723, 0.0187, 0.9995], ["S", 0.6703, 0.02, 0.1157], ["O", 0.3011, 0.2768, 0.4916], ["Ti", 0.3363, 0.4944, 0.3265], ["O", 0.2965, 0.4708, 0.6973], ["O", 0.7623, 0.4498, 0.6819], ["O", 0.4963, 0.2068, 0.2728], ["Ta", 0.0668, 0.8461, 0.6785], ["Ta", 0.2022, 0.5692, 0.6969], ["Ti", 0.9251, 0.1957, 0.718], ["O", 0.7053, 0.9366, 0.3963], ["Ta", 0.6591, 0.081, 0.8045], ["O", 0.24, 0.308, 0.3065], ["O", 0.6221, 0.941, 0.665], ["Ti", 0.2116, 0.5781, 0.4375], ["O", 0.8915, 0.7671, 0.6445], ["O", 0.59, 0.5592, 0.6755], ["O", 0.9667, 0.9992, 0.5505], ["Ti", 0.2811, 0.1802, 0.4374], ["O", 0.1298, 0.9891, 0.6198], ["O", 0.847, 0.4829, 0.7938], ["O", 0.2009, 0.9931, 0.4582], ["O", 0.582, 0.3491, 0.5111], ["O", 0.6508, 0.8368, 0.4942], ["Ti", 0.1552, 0.1317, 0.3323], ["O", 0.3891, 0.2988, 0.7017], ["O", 0.431, 0.5491, 0.7891], ["O", 0.9775, 0.9831, 0.8168], ["O", 0.7309, 0.7798, 0.8907], ["O", 0.5068, 0.6145, 0.2883], ["Ta", 0.8269, 0.9924, 0.5077], ["O", 0.6451, 0.8395, 0.1982], ["O", 0.1413, 0.5739, 0.8694], ["Ti", 0.7133, 0.6508, 0.6216], ["O", 0.6759, 0.9857, 0.2956], ["Ti", 0.6585, 0.4074, 0.8151], ["O", 0.0811, 0.673, 0.6924], ["Ti", 0.4539, 0.4743, 0.7243], ["O", 0.1759, 0.5557, 0.6233], ["O", 0.4643, 0.5095, 0.553], ["O", 0.8639, 0.3991, 0.5163], ["O", 0.9538, 0.975, 0.3437], ["O", 0.4727, 0.2939, 0.4113], ["O", 0.736, 0.0307, 0.5638], ["Ta", 0.7695, 0.4978, 0.5057], ["O", 0.0401, 0.2715, 0.5544], ["O", 0.1433, 0.7753, 0.3092], ["O", 0.7541, 0.4835, 0.4312], ["Ti", 0.825, 0.8689, 0.3927], ["O", 0.4267, 0.7401, 0.5589], ["O", 0.2615, 0.2661, 0.5975], ["Ta", 0.9042, 0.5299, 0.7265], ["O", 0.1675, 0.3319, 0.8531], ["O", 0.4147, 0.6349, 0.8734], ["O", 0.7105, 0.6802, 0.3712], ["O", 0.3825, 0.6214, 0.4623], ["O", 0.905, 0.9061, 0.4535], ["Ta", 0.2899, 0.9711, 0.5944], ["O", 0.3029, 0.102, 0.3522], ["O", 0.0753, 0.9769, 0.7224], ["O", 0.3548, 0.1102, 0.5483], ["O", 0.5401, 0.1538, 0.6855], ["O", 0.0433, 0.2299, 0.7675], ["O", 0.0739, 0.4001, 0.4373], ["O", 0.8748, 0.1577, 0.4748], ["O", 0.9677, 0.0562, 0.9052], ["Ti", 0.5087, 0.6596, 0.5105], ["O", 0.1642, 0.7204, 0.4351], ["Ti", 0.69, 0.5819, 0.2888], ["O", 0.9908, 0.4143, 0.71], ["O", 0.617, 0.5907, 0.4718], ["O", 0.9221, 0.7218, 0.7372], ["O", 0.6131, 0.4288, 0.3348], ["Ta", 0.469, 0.9546, 0.691], ["Ti", 0.2341, 0.6511, 0.5668], ["O", 0.6142, 0.8871, 0.8282], ["Ta", 0.0602, 0.8083, 0.4463], ["O", 0.6144, 0.2114, 0.8311], ["O", 0.7814, 0.7879, 0.2784], ["O", 0.5288, 0.3253, 0.6119], ["Ti", 0.608, 0.9908, 0.3569], ["O", 0.8387, 0.9944, 0.7277], ["O", 0.8412, 0.15, 0.8411], ["Ta", 0.5917, 0.7019, 0.8366], ["O", 0.1998, 0.5695, 0.7721], ["Ta", 0.4271, 0.322, 0.5534], ["O", 0.3583, 0.7501, 0.6945], ["Ta", 0.2572, 0.5221, 0.8321], ["Ta", 0.6193, 0.8114, 0.2622], ["Ta", 0.4993, 0.2271, 0.3431], ["O", 0.4179, 0.8054, 0.2581], ["Ti", 0.5937, 0.8951, 0.5982], ["Ta", 0.9883, 0.8209, 0.3085], ["Ta", 0.0715, 0.1525, 0.5973], ["O", 0.5843, 0.4076, 0.7577], ["O", 0.1498, 0.1826, 0.3977], ["O", 0.8723, 0.6284, 0.2857], ["O", 0.9827, 0.7876, 0.3813], ["O", 0.4564, 0.9606, 0.6081], ["O", 0.4975, 0.9743, 0.7608], ["O", 0.9927, 0.176, 0.6554], ["O", 0.2564, 0.5931, 0.3649], ["O", 0.1895, 0.7948, 0.5647], ["O", 0.2329, 0.5601, 0.277], ["O", 0.6276, 0.5286, 0.85], ["O", 0.7089, 0.7361, 0.7786], ["O", 0.6136, 0.1601, 0.3657], ["O", 0.2763, 0.9297, 0.6707], ["O", 0.7533, 0.5716, 0.5687], ["O", 0.7644, 0.1794, 0.7485], ["O", 0.6211, 0.4783, 0.2324], ["Ta", 0.8908, 0.8807, 0.76], ["Ti", 0.2767, 0.731, 0.3157], ["Ti", 0.5572, 0.322, 0.6786], ["O", 0.659, 0.767, 0.5965], ["O", 0.1111, 0.9883, 0.2777], ["Ta", 0.6041, 0.5094, 0.4101], ["O", 0.9361, 0.6916, 0.4939], ["O", 0.4249, 0.8702, 0.3532], ["O", 0.1492, 0.5428, 0.5133], ["O", 0.4259, 0.4891, 0.3805], ["Ti", 0.9915, 0.3432, 0.5004], ["Ti", 0.0072, 0.1651, 0.8333], ["H", 0.5299, 0.2809, 0.2477], ["H", 0.6618, 0.5005, 0.1991], ["H", 0.4383, 0.8963, 0.2458], ["H", 0.2623, 0.5768, 0.2424], ["H", 0.7512, 0.71, 0.9036], ["H", 0.0391, 0.0385, 0.9185], ["H", 0.0602, 0.5713, 0.8547], ["H", 0.884, 0.9626, 0.9001]]}, "structure_after_r2scan": {"lattice_angstrom": [[11.0, 0.0, 0.0], [-5.5, 9.526, 0.0], [0.0, 0.0, 26.69]], "sites_fractional": [["Mo", 0.1677, 0.7141, 0.0572], ["S", 0.8344, 0.3807, 0.999], ["S", 0.8332, 0.3805, 0.1162], ["Mo", 0.3345, 0.0472, 0.0572], ["S", 0.0007, 0.7139, 0.9988], ["S", 0.0011, 0.7137, 0.116], ["Mo", 0.1672, 0.2142, 0.0576], ["S", 0.8336, 0.8808, 0.0001], ["S", 0.8348, 0.8801, 0.1161], ["Mo", 0.3333, 0.5466, 0.0563], ["S", 0.0003, 0.2159, 1.0], ["S", 0.0014, 0.2147, 0.1166], ["Mo", 0.5008, 0.8802, 0.0571], ["S", 0.1661, 0.5468, 0.9985], ["S", 0.1688, 0.5482, 0.1159], ["Mo", 0.5, 0.3798, 0.057], ["S", 0.1673, 0.0473, 0.999], ["S", 0.1678, 0.0473, 0.1159], ["Mo", 0.6666, 0.7142, 0.0576], ["S", 0.3332, 0.3792, 0.9982], ["S", 0.3342, 0.3812, 0.1155], ["Mo", 0.8344, 0.0478, 0.0582], ["S", 0.5011, 0.7141, 0.9982], ["S", 0.4972, 0.7112, 0.1148], ["Mo", 0.6674, 0.2138, 0.0574], ["S", 0.3344, 0.8805, 0.9987], ["S", 0.3346, 0.8807, 0.1158], ["Mo", 0.8344, 0.5473, 0.0574], ["S", 0.5011, 0.2136, 0.9986], ["S", 0.5005, 0.2138, 0.1158], ["Mo", 0.0008, 0.8803, 0.0575], ["S", 0.6676, 0.5478, 0.9989], ["S", 0.6669, 0.5471, 0.1152], ["Mo", 0.0007, 0.3814, 0.058], ["S", 0.6686, 0.0475, 0.9989], ["S", 0.6665, 0.0469, 0.1161], ["O", 0.2984, 0.2682, 0.4925], ["Ti", 0.339, 0.4876, 0.3265], ["O", 0.2985, 0.4639, 0.6959], ["O", 0.7633, 0.4427, 0.6804], ["O", 0.5094, 0.2069, 0.2727], ["Ta", 0.0663, 0.8374, 0.6791], ["Ta", 0.2009, 0.559, 0.6971], ["Ti", 0.9245, 0.1874, 0.7181], ["O", 0.7109, 0.9336, 0.3982], ["Ta", 0.6596, 0.0727, 0.8044], ["O", 0.2481, 0.3019, 0.3058], ["O", 0.6221, 0.9305, 0.665], ["Ti", 0.2132, 0.5687, 0.4381], ["O", 0.8905, 0.7599, 0.645], ["O", 0.5903, 0.5512, 0.6752], ["O", 0.9635, 0.9856, 0.5518], ["Ti", 0.284, 0.1727, 0.4389], ["O", 0.1294, 0.9803, 0.6202], ["O", 0.8483, 0.4721, 0.7937], ["O", 0.2049, 0.9843, 0.4585], ["O", 0.5804, 0.3382, 0.5112], ["O", 0.6546, 0.8285, 0.4944], ["Ti", 0.1602, 0.1245, 0.3312], ["O", 0.3899, 0.2908, 0.7023], ["O", 0.431, 0.5398, 0.7888], ["O", 0.9737, 0.9734, 0.8172], ["O", 0.7302, 0.7675, 0.8902], ["O", 0.509, 0.6083, 0.2892], ["Ta", 0.8284, 0.9861, 0.5084], ["O", 0.6508, 0.8377, 0.1995], ["O", 0.1363, 0.559, 0.8678], ["Ti", 0.7144, 0.642, 0.6212], ["O", 0.6789, 0.979, 0.2972], ["Ti", 0.6593, 0.3978, 0.8148], ["O", 0.08, 0.664, 0.6926], ["Ti", 0.4547, 0.4675, 0.724], ["O", 0.1765, 0.5493, 0.623], ["O", 0.463, 0.5, 0.5536], ["O", 0.8632, 0.3888, 0.5157], ["O", 0.9593, 0.967, 0.3452], ["O", 0.4719, 0.2857, 0.4107], ["O", 0.735, 0.0239, 0.5639], ["Ta", 0.7683, 0.4871, 0.5051], ["O", 0.0375, 0.2578, 0.5541], ["O", 0.1487, 0.7711, 0.3113], ["O", 0.7518, 0.4727, 0.431], ["Ti", 0.8287, 0.8639, 0.394], ["O", 0.4282, 0.7322, 0.5587], ["O", 0.2604, 0.2562, 0.5977], ["Ta", 0.9023, 0.52, 0.7264], ["O", 0.1716, 0.3215, 0.8527], ["O", 0.4143, 0.6267, 0.8726], ["O", 0.712, 0.6754, 0.3726], ["O", 0.3849, 0.6145, 0.463], ["O", 0.9104, 0.9012, 0.4545], ["Ta", 0.2888, 0.9605, 0.5945], ["O", 0.3069, 0.0914, 0.3487], ["O", 0.0742, 0.9672, 0.7233], ["O", 0.3545, 0.1013, 0.549], ["O", 0.5395, 0.1442, 0.6854], ["O", 0.0444, 0.2247, 0.7671], ["O", 0.0756, 0.3905, 0.4371], ["O", 0.8738, 0.1487, 0.4737], ["O", 0.9739, 0.0562, 0.9059], ["Ti", 0.5109, 0.6513, 0.5115], ["O", 0.165, 0.7103, 0.4363], ["Ti", 0.6927, 0.5757, 0.2892], ["O", 0.9908, 0.4059, 0.7085], ["O", 0.6171, 0.581, 0.4727], ["O", 0.9219, 0.7124, 0.7374], ["O", 0.6129, 0.424, 0.3354], ["Ta", 0.4686, 0.9441, 0.691], ["Ti", 0.2348, 0.6432, 0.5664], ["O", 0.6165, 0.8789, 0.8275], ["Ta", 0.0616, 0.7998, 0.4474], ["O", 0.6136, 0.2021, 0.8305], ["O", 0.7831, 0.781, 0.2797], ["O", 0.5292, 0.3184, 0.6127], ["Ti", 0.6128, 0.986, 0.3583], ["O", 0.8376, 0.9859, 0.7279], ["O", 0.8423, 0.1432, 0.8409], ["Ta", 0.5919, 0.6933, 0.8364], ["O", 0.199, 0.5587, 0.7715], ["Ta", 0.428, 0.3132, 0.5547], ["O", 0.356, 0.7414, 0.6948], ["Ta", 0.2568, 0.5112, 0.8319], ["Ta", 0.6211, 0.8059, 0.263], ["Ta", 0.5022, 0.2201, 0.3429], ["O", 0.4189, 0.7971, 0.259], ["Ti", 0.594, 0.8856, 0.5981], ["Ta", 0.9915, 0.8126, 0.3097], ["Ta", 0.0708, 0.1405, 0.5979], ["O", 0.5886, 0.4008, 0.7564], ["O", 0.157, 0.1751, 0.3967], ["O", 0.8752, 0.6218, 0.2867], ["O", 0.9851, 0.7778, 0.3825], ["O", 0.4545, 0.9489, 0.6084], ["O", 0.4984, 0.9657, 0.7606], ["O", 0.9927, 0.1653, 0.6555], ["O", 0.258, 0.5849, 0.3655], ["O", 0.1906, 0.7874, 0.5625], ["O", 0.234, 0.552, 0.2781], ["O", 0.6272, 0.5179, 0.8488], ["O", 0.7066, 0.7258, 0.7775], ["O", 0.6171, 0.1548, 0.3662], ["O", 0.2759, 0.922, 0.6708], ["O", 0.7524, 0.5605, 0.5689], ["O", 0.7651, 0.1735, 0.7487], ["O", 0.6256, 0.4754, 0.2321], ["Ta", 0.8888, 0.8719, 0.7603], ["Ti", 0.2807, 0.7246, 0.317], ["Ti", 0.5585, 0.3132, 0.6799], ["O", 0.6599, 0.7573, 0.595], ["O", 0.1091, 0.9786, 0.277], ["Ta", 0.6036, 0.503, 0.4102], ["O", 0.9342, 0.6813, 0.494], ["O", 0.4302, 0.8614, 0.3548], ["O", 0.1505, 0.5305, 0.5138], ["O", 0.4262, 0.4833, 0.3815], ["Ti", 0.9911, 0.3324, 0.5002], ["Ti", 0.0078, 0.1573, 0.8332], ["H", 0.5417, 0.2809, 0.2475], ["H", 0.6525, 0.5041, 0.1974], ["H", 0.4336, 0.8837, 0.2441], ["H", 0.2605, 0.5679, 0.2432], ["H", 0.7468, 0.6969, 0.9049], ["H", 0.0484, 0.0451, 0.9205], ["H", 0.0622, 0.5652, 0.8507], ["H", 0.8937, 0.9605, 0.9014]]}, "definitions": "The barrier for holes is the channel's valence edge less the insulator's, and that for electrons is the insulator's conduction edge less the channel's. By our own rule, the glass's valence edge passes over one filled level for every 20 anions, which in oxides usually puts it 0.2 to 0.7 eV under the highest, and with nitrogen can put it further. Its conduction edge passes over up to as many empty levels that are spread over fewer than ten atoms.", "run_times": ["r²SCAN and HSE06 on the channel in our DFT code, 2 runs (3 to 12 atoms): 8 to 30 s each on 16 vCPUs (AMD EPYC, Intel Xeon).", "melt, quench and vibrations of the glass with PET-MAD, 6 runs (104 atoms): 1,567 to 2,513 s each on 4 vCPUs (AMD EPYC).", "r²SCAN relaxation of the glass in our DFT code, 6 runs (104 atoms): 155 to 322 s each on 16 vCPUs (AMD EPYC, Intel Xeon).", "levels of the glass in our DFT code, once with HSE06 and twice with dielectric-dependent PBE0, 6 runs (104 atoms): 269 to 443 s each on 16 vCPUs (AMD EPYC, Intel Xeon).", "melt and quench of the film with PET-MAD, 16 runs (129 atoms): 1,943 to 2,705 s each on 4 vCPUs (AMD EPYC).", "relaxation of the sheet on the film with PET-MAD and D3, 16 runs (165 atoms): 451 to 727 s each on 4 vCPUs (AMD EPYC).", "r²SCAN+rVV10 relaxation of the stack in our DFT code, 16 runs (165 atoms): 68 to 344 s each on 16 vCPUs (AMD EPYC, Intel Xeon)."]}